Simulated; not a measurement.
{"film": "amorphous In–Zn oxide (In:Zn = 1:2)", "defect": "one H in an oxygen vacancy", "method": "Plane-wave PAW DFT in VASP 6.6.1, with the potentials In_d, Ga_d_GW, Zn, O and H, at 450 eV, in a periodic amorphous cell of about 72 metal atoms, made self-consistent at the one k-point (¼, ¼, ¼). Each run begins with a rough one in PBEsol, which in a charged cell gives a BRMIX warning, as it starts from neutral atoms. Every run is a single point at a structure that r²SCAN relaxed in our DFT code, in a cell that a learned potential had quenched. A defect's structure is a minimum from a search about one site. It needn't be the lowest there, nor its charge the stable one. The cell has one defect for about 100 O, and a uniform background cancels any charge. Its O are matched to the perfect film's by the least movement, which also names any vacant site, and a distance from the defect is from the nearest of that site and its H. r²SCAN and LAK are meta-GGAs, and HSE06 is a screened hybrid. A shift is a core electron's binding energy, as XPS sees it, less its element's mean in the perfect cell. An initial-state shift has no hole, and is that of the depth of r²SCAN's 1s level, for the metals too. A shift with the hole comes from the cost in total energy of taking an electron from one atom's O 1s, In 3d, Ga 2p or Zn 2p shell and out of the cell, while the valence electrons relax, without spin, and the atoms and the other core electrons are held. That cost less the 1s level's depth is set against its mean over eight O, or two atoms of that metal, drawn at random from the perfect cell, and the difference is added to the initial-state shift. A defect's cell is aligned with the perfect one on the levels of the half of the atoms that lie furthest from the defect. The atoms described are any hydroxyl's O, the nearest metal to any H on metal and, where electrons are trapped, the nearby metal or pair of metals whose spheres gain most s electrons in r²SCAN. Beside an H, those must also match the metals that hold the electrons in our DFT code. If that leaves no O or no metal, the most changed one is added, which is that within 4 Å whose 1s level the defect moves most, up or down. In, Ga and Zn count as bonded to O within 2.65, 2.35 and 2.5 Å, and to H within 2.45, 2.2 and 2.25, and H to O within 1.3.", "film's_making": "The film is modelled by 7 cubic, periodic and stoichiometric cells of 156 atoms, with no surface and no hydrogen of their own. A learned potential cooled each from a melt, at 10 K/ps from 1,900 to 700 K, at no pressure. 1 more of this film's cells was dropped for beginning to crystallise. r²SCAN relaxed the cells to zero pressure, though a cube keeps a shear stress of about 1 GPa, and aged them: it put a vacancy (neutral, and +2) or a proton at each O, or a hydride beside each metal atom, relaxed, undid that and relaxed again, and kept any form that was over 0.04 eV lower with no O–O or metal–metal bond. A wider search can still find lower ones. A sputtered or ALD film isn't made so, and its structure may differ.", "known_errors": "An initial-state shift can have the wrong sign beside a defect: in our first 450 or so defects, r²SCAN's hole added 0.4 to 1.0 eV at a hydroxyl, and took 0.3 to 1.0 eV from a metal with trapped electrons, 0.2 ± 0.1 from a hydride's metal and 0.1 ± 0.2 from an O beside a vacancy. Beside a charged defect that was alone, with no free carriers, the shifts would be roughly 0.2 eV higher for each positive charge and lower for each negative one, which can be 100% of them, and that isn't added. The few drawn atoms leave the zero of the shifts with a hole unsure by about 0.04 eV, or 8% of a shift of 0.5 eV. In five defects' cells, a cutoff of 600 eV or four k-points moved r²SCAN's shifts by at most 0.01 eV, or 2% of their mean size. Between gases, such shifts were within about 5% of those of PySCF with all electrons, though each metal had only two or three gases. No larger cell was tried, and no second code has repeated a film.", "lab_check": "Against hydroxyls' measured O 1s shifts in eight crystalline hydroxides and oxyhydroxides, r²SCAN's were 14% (0.16 eV) off on average, mostly too small, which passes our bar of 25%. LAK's and HSE06's were 12% off. In amorphous InGaZnO₄, ZnGa₂O₄ and ZnAl₂O₄, seven separations of O 1s from a metal's line, less the same in that metal's own oxide, were 92% (0.23 eV) off in r²SCAN, which misses that bar, though the sources themselves scatter by 0.1 to 0.3 eV. The shifts of metal–metal bonds in GaSe and InSe had the right sign and were 33% too small, but are too few for a test. No shift at a vacancy or a hydride was checked.", "series": "XPS shifts: single H atoms in oxygen vacancies in amorphous In–Zn oxide (In:Zn = 1:2)", "cell": {"name": "cell 2, site 94", "atoms_with_no_defect": "In24 Zn48 O84", "side_Å": 12.53, "film's_density_g/cm³": 6.17}, "charge": "−1", "hydrogen_is": "H on metal", "metals_about_the_vacant_site_in_the_perfect_film": "InZn3", "atoms_within_4_Å_of_the_defect_or_described_below,_by_their_numbers_in_this_cell,_xyz_in_Å": "the vacant site: -0.10 0.58 1.07; H 155: 0.00 0.00 0.00; Zn 34: 0.17 1.46 -0.62; Zn 28: 1.43 -0.89 -0.14; In 23: -1.72 -0.02 1.90; Zn 26: -0.57 2.35 2.43; O 73: 0.11 3.03 0.63; O 130: 0.55 -2.17 -1.41; O 108: -1.73 -1.98 0.86; Zn 29: -1.25 -1.63 -1.94; O 86: 2.68 0.42 -0.95; O 115: -1.66 1.96 -1.40; O 111: 2.02 -1.34 1.72; O 107: -0.65 -1.23 3.42; O 145: 0.75 1.84 -2.44; O 84: 0.78 2.69 3.78; O 127: -1.03 -0.36 -3.42; Zn 30: -3.29 1.19 -0.85; Zn 67: 3.31 0.07 2.13; O 98: -2.40 2.87 2.67; Zn 69: 2.18 0.62 -2.91; O 135: -3.74 0.05 0.70; Zn 47: -0.03 -3.74 -0.31; Zn 65: -1.08 1.67 -3.31; In 11: 1.33 -1.59 4.03; O 88: 3.48 2.00 2.04; In 1: -1.46 3.90 -0.67", "about_this_form": ["In r²SCAN this form's highest filled level lies over the conduction edge or within 0.3 eV of it, so in a larger cell the band may take its electrons.", "Its H is bonded as at charge +1, and metals nearby trap the two further electrons. Except in Ga-rich films with no In, such forms nearly always lie over their site's form at +1 in HSE06, even with the Fermi level at the conduction edge."], "atoms": [{"line": "O 1s of atom 98", "is": "the most changed O within 4 Å", "neighbours_(and_how_many_O_each_metal_has)": "Zn at 1.90 Å (4 O), Zn at 1.91 Å (4 O), Zn at 1.93 Å (3 O)", "from_the_defect_Å": 3.62, "in_the_perfect_film": "Zn at 1.96 Å (4 O), Zn at 2.00 Å (4 O), Zn at 2.04 Å (4 O), In at 2.30 Å (6 O)", "moved_from_there_Å": 0.82, "initial-state_shift_in_r²SCAN_eV": -0.73, "of_which_the_change_from_the_perfect_film_eV": -0.72, "shift_with_the_hole_eV": {"r²SCAN": -0.98, "LAK": -1.04, "HSE06": -1.13}}, {"line": "Zn 2p of atom 34", "is": "the nearest metal to an H on metal", "neighbours": "O at 1.95, 2.00 and 2.06 Å; H at 1.60 Å; nearest metal Zn at 2.71 Å", "from_the_defect_Å": 1.6, "in_the_perfect_film": "O at 1.88, 1.89, 2.06 and 2.07 Å; nearest metal Zn at 2.71 Å", "moved_from_there_Å": 0.23, "initial-state_shift_in_r²SCAN_eV": 0.59, "of_which_the_change_from_the_perfect_film_eV": 0.47, "shift_with_the_hole_eV": {"r²SCAN": 0.28, "LAK": 0.21, "HSE06": 0.2}}, {"line": "In 3d of atom 23", "is": "a metal with a share of the trapped electrons", "neighbours": "O at 2.22, 2.22, 2.35 and 2.43 Å; nearest metal Zn at 2.69 Å", "from_the_defect_Å": 1.93, "in_the_perfect_film": "O at 2.12, 2.12, 2.14, 2.27, 2.30 and 2.33 Å; nearest metal Zn at 2.91 Å", "moved_from_there_Å": 0.17, "s_electrons_gained_in_r²SCAN": 0.25, "initial-state_shift_in_r²SCAN_eV": 0.16, "of_which_the_change_from_the_perfect_film_eV": 0.07, "shift_with_the_hole_eV": {"r²SCAN": -0.58, "LAK": -0.59, "HSE06": -0.7}}], "other_atoms_within_4_Å": {"columns": "the atom (and its neighbours), its distance from the defect in Å, its initial-state shift in r²SCAN, and the change in that from the perfect film, in eV", "rows": ["Zn 28 (3 O and 1 H, was 4 O) 1.69 0.51 0.46", "Zn 26 (3 O, was 4 O) 2.28 0.08 0.17", "O 73 (InZn3) 2.49 0.30 0.23", "O 130 (Zn4) 2.65 0.33 -0.10", "O 108 (In3, was In3Zn) 2.76 0.00 -0.12", "Zn 29 (3 O) 2.83 0.84 0.07", "O 86 (Zn4) 2.88 -0.09 0.08", "O 115 (InZn3) 2.93 0.14 0.12", "O 111 (InZn3) 2.93 0.21 0.16", "O 107 (In4) 3.02 -0.01 -0.15", "O 145 (InZn3) 3.15 -0.20 0.17", "O 84 (In2Zn2) 3.54 -0.24 0.05", "O 127 (Zn4) 3.59 0.12 0.01", "Zn 30 (4 O) 3.60 -0.10 0.11", "Zn 67 (4 O) 3.60 -0.13 0.02", "Zn 69 (4 O) 3.69 -0.03 0.02", "O 135 (In3Zn2, was In2Zn2) 3.70 -0.06 -0.03", "Zn 47 (4 O, was 5 O) 3.75 0.09 -0.04", "Zn 65 (5 O) 3.86 -0.48 0.00", "In 11 (6 O) 3.93 0.18 0.18", "O 88 (In2Zn2) 3.97 -0.24 0.05", "In 1 (5 O) 3.98 0.37 0.18"]}, "initial-state_shifts_in_r²SCAN_of_the_cell's_83_O": {"mean_change_from_the_perfect_film_of_the_13_within_4_Å_eV": -0.02, "greatest_eV": {"here": 0.74, "at_the_same_sites_in_the_perfect_film": 0.76}, "number_over_+0.8_eV": {"here": 0, "at_the_same_sites_in_the_perfect_film": 0}}, "rough_addition_to_the_shifts_beside_the_defect_if_it_were_alone,_with_no_background_or_free_carriers,_as_a_point_charge_in_the_film's_calculated_static_permittivity_eV": -0.19, "mean_seconds_for_one_hole_on_16_vCPUs,_with_the_last_two_starting_from_r²SCAN's_orbitals": {"the start in PBEsol": 198, "r²SCAN": 331, "LAK": 445, "HSE06": 1987}, "run_times": ["r²SCAN ground state, with core levels and field gradients, in VASP, 2 runs (156 atoms): 508 to 692 s each on 16 vCPUs (AMD EPYC).", "single points with a core hole in r²SCAN, then LAK, then HSE06, in VASP, 3 runs (156 atoms): 2,374 to 3,366 s each on 16 vCPUs (AMD EPYC, Intel Xeon).", "LAK ground state, with core levels and field gradients, in VASP (156 atoms): 769 s on 16 vCPUs (AMD EPYC).", "HSE06 ground state, with core levels and field gradients, in VASP (156 atoms): 2,273 s on 16 vCPUs (AMD EPYC)."]}